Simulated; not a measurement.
{"formula": "Ca4P2O", "space_group": "I4/mmm", "property": "surface energy and band edges", "of": {"face": "(1 0 1)", "termination": "half a plane of CaO, with Ca at 0.74 Å beneath it as cut"}, "method": {"name": "r²SCAN on a slab, with HSE06 for the band edges that are marked so", "program": "dft", "known_error": "In our tests on ten faces, ionisation energies were on average 0.4 eV off in HSE06 and 0.8 in r²SCAN, and up to 1.1 and 1.7 too low (MgO), and seven faces' affinities 0.3 and 0.4 eV off on average, and up to 0.9 and 1.2; the surface energy is untested."}, "notes": ["The band edges are the crystal's own, and leave out the face's states in the gap.", "The cut leaves half of one plane on each side, and a face that ends in a whole plane can have very different values.", "The cut breaks 17.0 Ca–P (3.04 to 3.22 Å) and 5.7 Ca–O (2.24 to 2.61 Å) bonds per nm², for the two new faces together.", "The slab is bare and stoichiometric. A learned potential (PET-OMat) chose its cut and starting positions, from which r²SCAN relaxed it, with its middle held. A reconstruction may have been missed.", "The remaining notes are on the crystal's structure and ground state.", "The gap in r²SCAN is typically 20 to 30% too narrow, by our tests."], "caution": "Some of these results are doubtful; see the notes after them.", "structure": {"cell": {"a": 4.486, "c": 15.042}, "sites": [["Ca", "4c", 0, 0.5, 0], ["Ca", "4e", 0, 0, 0.1732], ["P", "4e", 0, 0, 0.3638], ["O", "2a", 0, 0, 0]], "relaxed_in": "r²SCAN", "starting_structure": "a calculated one from the Materials Project", "slab": {"atoms": 84, "thickness_A": 25.8, "surface_cell": {"a": 4.49, "b": 15.7, "gamma": 90.0}}}, "values": {"surface_energy_J_per_m2": 0.81, "ionisation_energy_eV": 2.78, "electron_affinity_eV": 1.16, "ionisation_energy_hse06_eV": 3.0, "electron_affinity_hse06_eV": 0.95, "gap_at_face_eV": 1.47, "empty_surface_states_below_conduction_bottom_eV": 0.14, "tensile_surface_stress_averaged_over_directions_N_per_m": 0.3, "outer_atoms_move_out_from_slab_middle_A": {"Ca": 0.0, "O": -0.07}}, "ground_state": {"method": "r²SCAN", "program": "dft", "energy_above_hull_meV_per_atom": 0, "magnetic_order": "none"}, "notes_on_the_results": {"notes": ["The lowest of the face's empty states lies only 1.31 eV under the vacuum level, and so may reach well outside the face.", "Another cut of this face gives 0.81 J/m², as the mean of its two sides."]}, "run_times": {"this_property": ["The learned potential PET-OMat, first guess at the structure, which DFT may not use (7 atoms): 14 s on 4 vCPUs (AMD EPYC).", "The learned potential PET-OMat, screening and relaxations of candidate slabs, 4 runs (at most 128 atoms): from 28 s (1 face) to 6.2 min (14 faces) on 16 vCPUs (AMD EPYC), summing to 8.2 min.", "r²SCAN relaxation in a fixed cell, 2 runs (16 k-points, cell with vacuum): 13 s (14 atoms, 4 steps) and 17 s (21 atoms, 2 steps) on 4 vCPUs (AMD EPYC).", "r²SCAN relaxation in a fixed cell, 8 runs (cell with vacuum): from 23 s (28 atoms, 8 k-points, 5 steps) to 79 s (84 atoms, 8 k-points, 5 steps) on 16 vCPUs (AMD EPYC), summing to 6.9 min.", "r²SCAN single point, 9 runs: from 7 s (7 atoms, 100 k-points) to 34 s (56 atoms, 3 k-points, cell with vacuum) on 4 vCPUs (AMD EPYC), summing to 2.0 min.", "r²SCAN single point, 11 runs (cell with vacuum): from 19 s (56 atoms, 6 k-points) to 85 s (84 atoms, 10 k-points) on 16 vCPUs (AMD EPYC), summing to 6.4 min.", "r²SCAN single point with band energies, 5 runs (cell with vacuum): from 15 s (21 atoms, 25 k-points, bands at 23 k-points) to 2.2 min (42 atoms, 15 k-points, bands at 35 k-points) on 16 vCPUs (AMD EPYC), summing to 8.2 min.", "r²SCAN single point with band energies (7 atoms, 75 k-points, bands at 1 k-point): 5 s on 4 vCPUs (AMD EPYC).", "HSE06 single point with band energies (7 atoms, 75 k-points, bands at 1 k-point): 16 s on 16 vCPUs (AMD EPYC).", "HSE06 single point, 5 runs (cell with vacuum): from 27 s (14 atoms, 9 k-points) to 2.6 h (56 atoms, 4 k-points) on 16 vCPUs (AMD EPYC), summing to 5.1 h.", "Together these used 90 vCPU-hours.", "These runs were for 5 cuts of its faces together."]}}